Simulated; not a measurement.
{"formula": "ThNCl", "space_group": "P4/nmm", "property": "band gap", "method": {"name": "HSE06, without phonons or spin–orbit coupling, but for the values that name the coupling", "program": "dft", "known_error": "In our tests on 150 semiconductors to which it gave 1 to 4 eV, HSE06 missed the measured gap by 0.3 eV on average, and was up to about 1 eV too narrow in ionic ones."}, "notes": ["HSE06's band edges were sought on its k-mesh, at points where the ground state's bands lie at or near their edges, and where its own levels pointed to a narrower gap. So a place that symmetry doesn't fix is usually taken from those bands, and is only rough.", "The change that spin–orbit coupling makes to the gap is from HSE06 made self-consistent with it.", "Coordinates of k are in the reciprocal axes of the conventional cell."], "structure": {"origin_choice": 2, "cell": {"a": 4.089, "c": 7.01}, "sites": [["Th", "2c", 0.25, 0.25, 0.1646], ["N", "2a", 0.75, 0.25, 0], ["Cl", "2c", 0.25, 0.25, 0.6227]], "relaxed_in": "r²SCAN", "starting_structure": "a calculated one from the Materials Project"}, "values": {"band_gap_eV": 3.62, "gap_type": "indirect", "valence_top_at": "near k = (0.31, 0.31, 0.46)", "conduction_bottom_at": "Γ", "least_direct_gap_eV": 4.0, "least_direct_gap_at": "Γ", "band_gap_with_spin_orbit_eV": 3.62, "least_direct_gap_with_spin_orbit_eV": 3.92}, "measured": ["Measured: band gap 3.79 eV (UV-vis diffuse reflectance)."], "ground_state": {"method": "r²SCAN", "program": "dft", "energy_above_hull_meV_per_atom": 0, "band_gap_eV": 2.82, "band_gap_with_spin_orbit_eV": 2.82, "magnetic_order": "none"}, "run_times": {"this_property": ["HSE06 single point with band energies, 2 runs (6 atoms, bands at 1 k-point): 8 s (32 k-points) and 12 s (72 k-points) on 16 vCPUs (AMD EPYC).", "HSE06+SOC single point with band energies (6 atoms, 32 k-points, bands at 1 k-point): 33 s on 16 vCPUs (AMD EPYC).", "Together these used 14 vCPU-minutes."]}}